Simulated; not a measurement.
{"formula": "Ag3PuBr7", "space_group": "Cm", "property": "relaxed structure and formation energy", "method": {"name": "r²SCAN+U (U = 1 eV on Pu)", "program": "dft", "known_error": "On 18 oxides and halides of Np and Pu in our tests, each left out of the fit of its elements' energies, it missed measured formation enthalpies by 0.04 eV per atom on average, but, partly against estimated enthalpies, it put some halides 0.05 to 0.27 too low. Its competing phases and elements may have used any of our builds. Put on one zero, their energies agreed within 0.13 meV per atom in nine of ten, but about one magnetic run in fifty ended in another state."}, "notes": ["A learned potential took the relaxation's first steps, and DFT finished it. No distortion of lower symmetry was looked for, except any that an order of spins or orbitals brings, so the crystal may be unstable against one.", "The values with spin–orbit coupling rest on a further run, with no atom moved and the spins started along c. All the others leave it out.", "The hull is built from a list of measured and predicted phases of these elements, in the same method. Most of those were relaxed by a learned potential and then loosely by DFT, which in a few left the potential's cell as it was.", "The energies of the metals with a U, and of O₂, F₂ and Cl₂, each have a shift that is fitted to measured formation enthalpies.", "The density takes Pu's mass number as 244.", "A label such as Ag1 counts that element's sites, in the structure's order.", "The formation energy is relative to fcc Ag, Pu's fitted energy and solid Br₂.", "Our list of phases has no other structure of this formula, so none was compared.", "The moments on plutonium are the spins alone, without the orbital moment, which opposes the spin and is usually as large or larger. The real moments on plutonium, and their order, may be quite different, or they may vanish. With five 5f electrons plutonium's real moment is about 1 μB at most, and with six it is zero, so a larger spin here doesn't mean a larger real moment.", "Plutonium has no stable isotope, so this crystal is radioactive.", "Its gap is called direct or indirect in the zone of the magnetic cell, which is twice as large as the crystal's primitive cell and folds its bands.", "The formation energy isn't corrected for spin–orbit coupling.", "In our tests on NpO₂ and PuO₂, the gap in r²SCAN+U was 0.9 to 1.4 eV too narrow (against the measured gaps in McCleskey et al., J. Appl. Phys. 113, 013515, 2013).", "r²SCAN+U can choose the wrong magnetic order, or give one to a crystal that really has none."], "caution": "Some of these results are doubtful; see the notes after them.", "structure": {"cell": {"a": 12.662, "b": 8.91, "c": 7.143, "beta": 109.05}, "sites": [["Ag", "2a", 0, 0, 0], ["Ag", "4b", 0.1742, 0.2715, 0.7054], ["Pu", "2a", 0.6565, 0, 0.2729], ["Br", "2a", 0.1621, 0, 0.8395], ["Br", "2a", 0.5305, 0, 0.5332], ["Br", "2a", 0.778, 0, 0.997], ["Br", "4b", 0.0006, 0.2966, 0.0494], ["Br", "4b", 0.3052, 0.2825, 0.4756]], "relaxed_in": "r²SCAN+U (U = 1 eV on Pu)", "before_relaxation": {"source": "a calculated one from the Alexandria database", "space_group": "Cm", "cell": {"a": 12.614, "b": 8.808, "c": 7.433, "beta": 100.77}, "sites": [["Ag", "2a", 0, 0, 0], ["Ag", "4b", 0.1755, 0.27, 0.6638], ["Pu", "2a", 0.6544, 0, 0.244], ["Br", "2a", 0.1644, 0, 0.8127], ["Br", "2a", 0.5359, 0, 0.5349], ["Br", "2a", 0.7693, 0, 0.9414], ["Br", "4b", 0.0034, 0.2944, 0.0709], ["Br", "4b", 0.2942, 0.2748, 0.4005]]}}, "values": {"formation_energy_eV_per_atom": -0.923, "energy_above_hull_meV_per_atom": 64, "band_gap_eV": 0.51, "gap_is_direct": true, "least_direct_gap_eV": 0.51, "density_g_per_cm3": 4.91, "volume_Å3_per_atom": 34.63, "magnetic_order": "antiferromagnetic", "kind_of_order_is_decided_in_this_method": false, "net_moment_μB_per_formula_unit": 0.0, "band_gap_with_spin_orbit_eV": 0.49, "dimensions_of_bonding": 3, "is_polar": true, "nearest_neighbours_Å": {"Ag–Br": 2.62, "Pu–Br": 2.76}, "neighbours": {"Ag1": "4 Br (1 at 2.66, 2 at 2.67 and 1 at 2.80 Å) [AgBr₄, with angles of 88, 95, 156 and 165°]", "Ag2": "4 Br at 2.62 to 2.90 Å [AgBr₄, with angles of 83 to 138°]", "Pu": "6 Br at 2.76 to 2.87 Å [PuBr₆ octahedron, angles 82 to 95°]", "Br1": "3 Ag (2 at 2.62 and 1 at 2.66 Å)", "Br2": "2 Ag at 2.74 Å and 1 Pu at 2.82 Å", "Br3": "3 Ag (1 at 2.80 and 2 at 2.90 Å) and 1 Pu at 2.87 Å", "Br4 and Br5": "1 Ag at 2.67 to 2.69 Å and 1 Pu at 2.76 to 2.77 Å"}, "shortest_distances_of_other_pairs_Å": {"Ag–Pu": 3.65}, "lowest_mixture_of_other_formulas": [{"formula": "Ag3Br4", "space_group": "C2/m", "share_of_atoms": 0.636, "formation_energy_eV_per_atom": -0.418, "structure_is_by_analogy": true}, {"formula": "PuBr3", "space_group": "C2/m", "share_of_atoms": 0.364, "formation_energy_eV_per_atom": -1.983, "structure_is_from": "the Materials Project"}], "energy_above_that_mixture_meV_per_atom": 64}, "notes_on_the_results": {"notes": ["The crystal's relaxation moved far from the starting structure.", "Through its 4 Br, Ag1 shares corners with 4 Ag (Ag–Br–Ag 103 to 108°) and 3 Pu. Through its 4 Br, Ag2 shares edges with 1 Ag and 1 Pu, and corners with 3 Ag (Ag–Br–Ag 103 to 134°) and 1 Pu. Through its 6 Br, Pu shares edges with 2 Ag, and corners with 5 Ag.", "The magnetic order is undecided, since the lowest states are too close to rank with confidence.", "Occupations of the f shells' natural orbitals, out of 1 for each spin, with U = 1 eV on Pu: Pu, majority 0.99 × 4, 0.35, 0.23, 0.09 and minority 0.10 × 2, 0.07, 0.03 × 3, 0.00. These 5f orbitals are found without spin–orbit coupling, which would mix them, so the real states are combinations of them.", "The electrons with a U may settle in several states, and this is the lowest that a search found in this cell.", "Spin–orbit coupling changes the gap by at most a third, and on average narrows the direct gaps by under a third of the least one, so the bands are taken not to be inverted by it. Its band edges weren't searched for again with spin–orbit coupling, so its gap with that may be too wide."]}, "run_times": {"relaxation_and_ground_state": ["The learned potential PET-OMat, first guess at the structure, which DFT may not use (11 atoms): 11 s on 4 vCPUs (AMD EPYC).", "r²SCAN+U single point, 9 runs (11 atoms, spin-polarised): from 70 s (48 k-points, light settings) to 4.5 min (24 k-points) on 4 vCPUs (Intel Xeon), summing to 21 min.", "r²SCAN+U single point, 14 runs (spin-polarised): from 32 s (22 atoms, 24 k-points, light settings) to 5.6 min (22 atoms, 72 k-points) on 16 vCPUs (Intel Xeon), summing to 23 min.", "r²SCAN+U search for the lowest filling of the orbitals, 2 runs (spin-polarised, light settings): 2.0 min (22 atoms, 4 k-points) and 5.7 min (11 atoms, 9 k-points) on 4 vCPUs (Intel Xeon).", "r²SCAN+U relaxation, 4 runs (spin-polarised): from 79 s (11 atoms, 60 k-points, 2 steps) to 59 min (22 atoms, 30 k-points, 31 steps) on 16 vCPUs (Intel Xeon), summing to 83 min.", "r²SCAN+U single point with band energies, 4 runs (22 atoms, spin-polarised): from 2.6 min (18 k-points, bands at 14 k-points) to 10 min (72 k-points, bands at 131 k-points) on 16 vCPUs, summing to 23 min.", "r²SCAN+U+SOC single point with band energies (22 atoms, 18 k-points, bands at 14 k-points): 23 min on 16 vCPUs (Intel Xeon).", "r²SCAN+U+SOC single point with band energies, unfinished (22 atoms, 18 k-points, with a search for the band edges over many further k-points): 5.0 h on 16 vCPUs (Intel Xeon).", "Together these used 123 vCPU-hours."]}}